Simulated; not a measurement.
{"formula": "CaCl2·6H2O", "space_group": "P321", "property": "surface energy and band edges", "of": {"face": "(1 0 -1 0)", "termination": "H, with ClH2 at 0.66 Å beneath it as cut"}, "method": {"name": "r²SCAN+rVV10 on a slab, with HSE06 for the band edges that are marked so", "program": "dft", "known_error": "In our tests on ten faces, ionisation energies were on average 0.4 eV off in HSE06 and 0.8 in r²SCAN, and up to 1.1 and 1.7 too low (MgO), and seven faces' affinities 0.3 and 0.4 eV off on average, and up to 0.9 and 1.2; the surface energy is untested."}, "notes": ["The band edges are the crystal's own, and leave out the face's states in the gap.", "Layers, chains or molecules can stay where the learned potential left them, with forces under the limit, so the outer atoms' moves are unsure.", "The cut breaks only long contacts, 13.4 H–Cl (2.21 to 2.24 Å) per nm², for the two new faces together.", "The slab is bare and stoichiometric. A learned potential (PET-OMat) chose its cut and starting positions, from which r²SCAN+rVV10 relaxed it, with its middle held. A reconstruction may have been missed.", "The remaining notes are on the crystal's structure and ground state.", "The gap in r²SCAN+rVV10 is typically 20 to 30% too narrow, by our tests."], "values": {"surface_energy_J_per_m2": 0.31, "ionisation_energy_eV": 7.07, "electron_affinity_eV": 1.6, "ionisation_energy_hse06_eV": 7.65, "electron_affinity_hse06_eV": 1.2, "gap_at_face_eV": 4.95, "filled_surface_states_above_valence_top_eV": 0.52, "tensile_surface_stress_averaged_over_directions_N_per_m": 0.5, "outer_atoms_move_out_from_slab_middle_A": {"H": -0.25}}, "structure": {"cell": {"a": 7.796, "c": 3.835}, "sites": [["Ca", "1a", 0, 0, 0], ["O", "3e", 0.3126, 0, 0], ["O", "3f", 0.7867, 0, 0.5], ["H", "6g", 0.0997, 0.4374, 0.8975], ["H", "6g", 0.1137, 0.7674, 0.4731], ["Cl", "2d", "1/3", "2/3", 0.5659]], "relaxed_in": "r²SCAN+rVV10", "starting_structure": "a measured one from the Crystallography Open Database", "slab": {"atoms": 63, "thickness_A": 20.3, "surface_cell": {"a": 3.83, "b": 7.8, "gamma": 90.0}}}, "ground_state": {"method": "r²SCAN+rVV10", "program": "dft", "energy_above_hull_meV_per_atom": 0, "magnetic_order": "none"}, "run_times": {"this_property": ["The learned potential PET-OMat, first guess at the structure, which DFT may not use (21 atoms): 9 s on 4 vCPUs (AMD EPYC).", "The learned potential PET-OMat, screening and relaxations of candidate slabs, 3 runs (at most 128 atoms): from 2.7 min (1 face) to 13 min (12 faces) on 16 vCPUs, summing to 23 min.", "r²SCAN+rVV10 single point, 14 runs (cell with vacuum): from 9 s (63 atoms, 4 k-points) to 36 s (84 atoms, 9 k-points) on 16 vCPUs, summing to 4.8 min.", "r²SCAN+rVV10 single point, 4 runs: from 8 s (21 atoms, 63 k-points) to 15 s (21 atoms, 72 k-points) on 4 vCPUs (AMD EPYC), summing to 47 s.", "r²SCAN+rVV10 relaxation in a fixed cell, 8 runs (cell with vacuum): from 19 s (63 atoms, 15 k-points, 3 steps) to 92 s (84 atoms, 6 k-points, 12 steps) on 16 vCPUs (AMD EPYC), summing to 5.2 min.", "r²SCAN+rVV10 single point with band energies, 4 runs (cell with vacuum): from 24 s (105 atoms, 9 k-points, bands at 8 k-points) to 69 s (126 atoms, 9 k-points, bands at 20 k-points) on 16 vCPUs (AMD EPYC), summing to 3.3 min.", "r²SCAN+rVV10 single point with band energies (21 atoms, 36 k-points, bands at 1 k-point): 7 s on 4 vCPUs (AMD EPYC).", "HSE06 single point with band energies (21 atoms, 36 k-points, bands at 2 k-points): 16 s on 16 vCPUs (AMD EPYC).", "HSE06 single point, 4 runs (cell with vacuum): from 22 s (42 atoms, 8 k-points) to 55 s (84 atoms, 4 k-points) on 16 vCPUs (AMD EPYC), summing to 2.5 min.", "Together these used 11 vCPU-hours.", "These runs were for 4 cuts of its faces together."]}}